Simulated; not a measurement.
{"material": "amorphous Zr₆₃Ta₂₀La₁₇ oxide", "family": "amorphous high-κ oxides", "design": {"base": "Zr", "second": "La", "second_percent": 17, "third": "Ta", "third_percent": 20, "fourth": null, "fourth_percent": 0, "nitrogen": 0}, "nominal_atomic_percent": {"La": 5.64, "O": 66.83, "Ta": 6.63, "Zr": 20.9}, "method": "One cell of this glass, which learned potentials quenched from the melt and DFT then relaxed. One cell's values scatter about the glass's. Springs kept the hot anions from pairing. So fast a quench leaves more disorder than a real glass has, and the composition may really crystallise or unmix. VASP then calculated the cells in r²SCAN+rVV10 at one k-point, without spin. A learned potential proposes how the ions follow a strain or a field, and directions in which it slides are pinned. That can leave one cell's modulus a fifth too high. The moduli are Voigt's averages, an upper bound. Neighbours are counted within 1.32 times the cation's usual distance to its three nearest anions, and their means are over the cations. The mean bond length averages each kind of bond's median. The formation energy is from the elements' crystals and molecules, with no correction. The electrons' responses are plain r²SCAN's. The spectrum is of independent electrons on a finer mesh, with the empty bands raised by HSE06's shift. Tauc's line is fitted where α is 30,000 to 200,000 per cm, and no gap is given where it ends well below the cells' lowest transitions. The index is at 633 nm, from ε∞ in a finite field, with that spectrum's dispersion.", "check_against_measurements": {"summary": "Against measurements on dense films and bulk glasses of oxides and oxynitrides, this method's mean error, and its root-mean-square error in a change, were: density 1% low and 5% (45 cases); Young's modulus 18% low and 21% (29 cases); index 1% high and 3% (34 cases); dielectric constant κ 3% low and 37% (76 cases); Tauc gap 13% low and 23% (31 cases, and 1 with no value). Over amorphous materials of all sorts, they were 1% high and 2% for 50 bond lengths, and 1% high and 13% for 53 coordination numbers. No formation energy or thermal conductivity was compared.", "properties": {"density": {"bar": "met", "least_change_taken_as_resolved": "12%"}, "Young's modulus": {"bar": "missed, with an error in a change of 21% (23% among films), against a bar of 11% and 64% for predicting no change", "least_change_taken_as_resolved": "26%"}, "refractive index": {"bar": "missed, with an error in a change of 4.1% among films, against a bar of 3.5% and 19% for predicting no change", "least_change_taken_as_resolved": "7%"}, "dielectric constant κ": {"bar": "missed, with an error in a change of 37% (45% among films), against a bar of 15% and 90% for predicting no change", "least_change_taken_as_resolved": "57%"}, "Tauc gap": {"bar": "missed, with an error in a change of 23%, against a bar of 9% and 39% for predicting no change", "least_change_taken_as_resolved": "26%"}, "mean bond length": {"bar": "missed, with an error in a change of 2.7% among films, against a bar of 2% and 22% for predicting no change", "least_change_taken_as_resolved": "4%"}, "mean coordination number": {"bar": "missed, with an error in a change of 13% (15% among films), against a bar of 10% and 69% for predicting no change", "least_change_taken_as_resolved": "17%"}}}, "known_limit": "In the comparison with measurements, five of nine films with much La or Zr had a calculated κ of 1.6 to 1.8 times the measured one, though two of LaLuO₃ had a third too little. So a rise in κ that comes from adding either may not be real.", "atoms_in_the_cell": {"La": 6, "O": 64, "Ta": 6, "Zr": 20}, "density_g_per_cm3": 5.961, "youngs_modulus_gpa": 111.665, "mean_coordination": 6.438, "mean_bond_length_angstrom": 2.194, "formation_energy_ev_per_atom": -3.557, "static_dielectric_constant": 20.517, "refractive_index": 2.103, "tauc_gap_ev": 5.196, "bulk_modulus_gpa": 100.845, "shear_modulus_gpa": 42.444, "electronic_dielectric_constant": 4.273, "hse06_gap_between_levels_at_gamma_ev": 5.168, "failures": [], "structure_from_the_learned_potential": {"cubic_cell_side_angstrom": 11.013, "positions_angstrom": {"La": [[4.184, 10.981, 9.822], [7.762, 8.296, 9.888], [4.167, 8.283, 4.61], [9.528, 4.798, 4.219], [10.799, 10.672, 10.665], [1.656, 2.37, 2.57]], "O": [[3.619, 9.695, 7.946], [6.376, 6.635, 7.66], [8.787, 5.742, 1.648], [5.907, 2.838, 9.91], [2.743, 7.336, 10.573], [1.412, 8.887, 8.394], [1.289, 10.795, 1.721], [0.102, 4.376, 10.081], [5.473, 0.848, 8.051], [10.572, 6.87, 3.532], [6.295, 0.322, 0.13], [10.449, 1.881, 9.358], [7.896, 9.643, 5.403], [1.092, 6.068, 1.362], [9.549, 8.846, 0.906], [3.795, 10.353, 3.453], [10.986, 9.553, 4.03], [8.975, 1.126, 0.594], [5.184, 4.825, 4.503], [11.01, 0.366, 6.764], [10.158, 3.117, 2.225], [7.815, 3.259, 3.765], [10.543, 3.429, 5.731], [8.545, 1.05, 6.292], [10.257, 8.564, 6.32], [0.233, 6.145, 6.311], [5.89, 3.729, 1.678], [6.078, 7.297, 5.251], [3.799, 7.092, 7.052], [1.977, 8.218, 3.152], [4.118, 6.874, 2.474], [4.506, 9.594, 0.98], [7.121, 9.253, 7.811], [3.894, 1.532, 0.797], [6.649, 1.065, 2.796], [3.565, 2.412, 9.277], [1.417, 4.241, 4.059], [5.331, 2.103, 5.592], [2.098, 9.32, 5.585], [2.443, 6.398, 4.895], [1.613, 6.411, 8.538], [3.126, 1.188, 6.698], [1.042, 3.15, 7.622], [8.077, 3.383, 0.143], [1.966, 0.753, 4.373], [3.15, 4.112, 1.945], [5.208, 10.463, 5.598], [8.217, 5.697, 6.045], [4.167, 1.855, 3.382], [5.014, 5.48, 10.997], [4.844, 8.247, 9.608], [7.934, 0.857, 8.833], [9.845, 9.215, 9.14], [0.88, 2.098, 0.395], [7.674, 5.673, 9.818], [2.539, 4.344, 10.378], [8.779, 3.644, 8.066], [9.719, 0.7, 3.754], [6.654, 7.33, 0.767], [10.727, 6.943, 10.342], [1.775, 0.462, 9.196], [3.501, 4.236, 6.756], [6.137, 4.154, 7.416], [8.834, 6.977, 8.073]], "Ta": [[1.673, 10.09, 3.354], [3.225, 7.935, 8.601], [7.337, 1.659, 10.348], [1.367, 5.887, 10.38], [7.788, 5.215, 7.94], [3.987, 0.78, 5.03]], "Zr": [[9.713, 10.507, 5.38], [10.191, 7.127, 1.477], [5.09, 5.632, 6.348], [4.7, 2.675, 7.628], [0.699, 7.708, 4.995], [1.442, 4.54, 6.088], [2.479, 5.774, 2.885], [4.979, 0.323, 1.936], [4.286, 3.58, 0.203], [10.083, 3.097, 0.176], [10.752, 7.66, 8.23], [1.523, 2.596, 9.478], [4.654, 7.559, 0.616], [7.01, 5.241, 0.633], [10.03, 2.242, 7.304], [5.8, 3.194, 3.659], [7.655, 7.805, 6.372], [8.595, 1.705, 2.634], [1.817, 10.623, 7.266], [6.899, 11.005, 6.91]]}}, "structure_relaxed_by_dft": {"cubic_cell_side_angstrom": 10.992, "positions_angstrom": {"La": [[4.178, 10.973, 9.813], [7.745, 8.253, 9.839], [4.172, 8.272, 4.61], [9.555, 4.761, 4.181], [10.723, 10.668, 10.639], [1.645, 2.376, 2.592]], "O": [[3.616, 9.695, 7.943], [6.372, 6.61, 7.613], [8.839, 5.703, 1.571], [5.885, 2.817, 9.855], [2.778, 7.317, 10.546], [1.425, 8.856, 8.384], [1.27, 10.717, 1.669], [0.092, 4.4, 10.068], [5.469, 0.847, 8.03], [10.562, 6.852, 3.524], [6.282, 0.361, 0.166], [10.409, 1.903, 9.368], [7.876, 9.625, 5.353], [1.13, 6.064, 1.359], [9.52, 8.841, 0.884], [3.777, 10.33, 3.447], [10.958, 9.532, 4.01], [8.927, 1.159, 0.622], [5.089, 4.827, 4.462], [10.991, 0.38, 6.755], [10.127, 3.125, 2.258], [7.775, 3.279, 3.759], [10.526, 3.434, 5.752], [8.524, 1.044, 6.287], [10.214, 8.557, 6.3], [0.238, 6.17, 6.338], [5.894, 3.693, 1.657], [6.089, 7.277, 5.216], [3.832, 7.118, 7.036], [1.974, 8.169, 3.151], [4.131, 6.877, 2.477], [4.496, 9.582, 0.984], [7.102, 9.205, 7.755], [3.874, 1.527, 0.797], [6.625, 1.037, 2.872], [3.543, 2.389, 9.26], [1.405, 4.247, 4.074], [5.3, 2.108, 5.575], [2.085, 9.317, 5.57], [2.457, 6.398, 4.922], [1.657, 6.386, 8.515], [3.103, 1.178, 6.688], [1.019, 3.183, 7.655], [8.055, 3.389, 0.085], [1.951, 0.744, 4.339], [3.156, 4.109, 1.954], [5.179, 10.437, 5.59], [8.221, 5.66, 6.012], [4.136, 1.856, 3.365], [5.019, 5.466, 10.963], [4.882, 8.271, 9.604], [7.938, 0.743, 8.836], [9.833, 9.189, 9.101], [0.861, 2.125, 0.424], [7.657, 5.675, 9.774], [2.535, 4.325, 10.366], [8.668, 3.559, 8.067], [9.726, 0.721, 3.758], [6.665, 7.309, 0.786], [10.735, 6.958, 10.321], [1.744, 0.448, 9.2], [3.478, 4.234, 6.762], [6.101, 4.151, 7.378], [8.838, 6.938, 8.036]], "Ta": [[1.665, 10.054, 3.322], [3.24, 7.926, 8.597], [7.339, 1.653, 10.301], [1.384, 5.875, 10.366], [7.767, 5.189, 7.891], [3.961, 0.775, 5.013]], "Zr": [[9.695, 10.494, 5.371], [10.203, 7.132, 1.464], [5.052, 5.621, 6.317], [4.687, 2.667, 7.624], [0.696, 7.701, 4.987], [1.445, 4.55, 6.122], [2.499, 5.773, 2.912], [4.974, 0.326, 1.937], [4.274, 3.561, 0.201], [10.053, 3.147, 0.212], [10.745, 7.627, 8.2], [1.506, 2.577, 9.488], [4.671, 7.555, 0.618], [7.014, 5.218, 0.609], [10.002, 2.237, 7.306], [5.759, 3.194, 3.652], [7.676, 7.783, 6.322], [8.552, 1.701, 2.658], [1.807, 10.602, 7.278], [6.876, 10.962, 6.878]]}}, "run_times": ["melt and quench on the learned potential PET-MAD-S 1.6 (with VASP's single points, to correct its pressure), 6 runs (96 to 100 atoms): 5,018 to 6,897 s each on 4 vCPUs (AMD EPYC).", "r²SCAN+rVV10 relaxation in VASP, 6 runs (96 to 100 atoms): 284 to 1,498 s each on 16 vCPUs (AMD EPYC, Intel Xeon).", "r²SCAN response to a field in VASP, 4 runs (96 to 100 atoms): 1,587 to 4,042 s each on 16 vCPUs (AMD EPYC, Intel Xeon).", "r²SCAN+rVV10 force constants in VASP, 4 runs (96 to 100 atoms): 604 to 1,046 s each on 16 vCPUs (AMD EPYC, Intel Xeon).", "r²SCAN+rVV10 elastic constants in VASP, 6 runs (96 to 100 atoms): 817 to 1,420 s each on 16 vCPUs (AMD EPYC, Intel Xeon).", "HSE06 levels in VASP, 4 runs (96 to 100 atoms): 390 to 499 s each on 16 vCPUs (AMD EPYC).", "r²SCAN optical spectrum in VASP, 4 runs (96 to 100 atoms): 930 to 1,309 s each on 16 vCPUs (AMD EPYC)."]}